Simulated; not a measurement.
{"material": "amorphous Ga₀.₈Zr₀.₂O₁.₆ on SiGe₃", "family": "amorphous insulators on silicon, germanium and other cubic channels", "design": {"channel": "SiGe3", "host": "Ga", "guest": "Zr", "share": 0.2, "nitrogen": 0}, "what": "one periodic stack of amorphous Ga₀.₈Zr₀.₂O₁.₆ and SiGe₃(001), with two interfaces", "formula": "Ga44Zr11Ge64O104Si24", "method": "A stack is periodic, with two abrupt interfaces on SiGe₃(001), and has no native oxide, interlayer, hydrogen or fixed charge. The insulator has just enough extra anions to take the electrons of the faces' cut bonds. The channel is an unstrained, ordered cell of eight atoms, and not a random alloy. The insulator was melted and quenched between the faces by the learned potential PET-MAD, with every mass set to 25 u, under restraints that keep the channel whole, its back bonds free of anions, the anions apart and the film unpolarised. Then r²SCAN relaxed it for up to about eight steps at one k-point, with the channel's inner planes held, and lined up the two sides by the potentials at their atoms. The insulator's edges are medians over 6 cells of the glass alone, which PET-MAD quenched and r²SCAN relaxed. They are from PBE0 with 1/ε∞ of exact exchange, in one snapshot of PET-MAD's zero-point and 300 K vibrations. The channel's edges are HSE06's at r²SCAN's lattice, with the valence edge raised as spin–orbit coupling raises r²SCAN's. The code is our DFT code, but for the channel's lattice and spin–orbit shift and the glass's ε∞, which are VASP's.", "check_against_measurements": {"summary": "This method failed its check, against internal photoemission from one group on 12 channels and photoemission from seven groups on silicon. Between channels, a change in the insulator's conduction edge over the channel's valence edge was 0.68 eV off (root mean square), where 0.5 was allowed and predicting no change gives 0.70. A change of insulator was 0.69 eV off for electrons, against 0.64, and 0.87 for holes, against 0.92. Without silica, both were about twice as far off as predicting no change. Against internal photoemission, the conduction edges of insulators other than silica lay 0.5 eV too low on silicon, on average, and 0.5 eV too high on germanium. Barriers for holes were 0.7 eV too high on average, and Al₂O₃'s and HfO₂'s on silicon 0.9 to 2.3 eV too high. Nine of the alloy channels weren't compared, SiGe among them. The channel's gap, which the barrier for electrons subtracts, is unchecked, as are the density, the permittivity and the bonds.", "properties": {}}, "caveats": ["The potential feels no long-range field, and it sets where the ions near the interface end up, and so the interface's dipole. Melting eight pairs again in r²SCAN moved their mean barriers by up to 0.7 eV, and the standard errors leave that out.", "A stack has a gap if r²SCAN gives it over 0.3 eV at its one k-point. The others are averaged in, and the mean is unsound if they are the majority.", "By our own rule, a cell is partly crystallised if its cations' strongest Bragg peak is over half a perfect crystal's. Glassy ones have 0.15 to 0.4 of it, and some lie between.", "The hybrid's gaps of these glasses can miss those of real films by about 2 eV either way. Silica's is 9.9 eV against a measured 8.9 (Afanas'ev and Stesmans, 2000)."], "this_stack": {"electron_barrier_ev": 0.485, "hole_barrier_ev": 3.822, "r2scan_gap_at_one_k_point_ev": 0.887}, "mean_of_all_stacks": {"electron_barrier_ev": 0.645, "hole_barrier_ev": 3.663, "percent_with_a_gap": 90.0}, "partly_crystallised": false, "strongest_bragg_peak_of_the_cations": 0.179, "mean_atom_of_the_channel_faces": {"bonds_to_insulator_anions": 2.062, "bonds_to_insulator_cations": 0.0, "bonds_along_the_face": 0.0, "share_with_under_four_bonds": 0.0}, "largest_force_left_ev_angstrom": 0.148, "quench_ps": 14.4, "structure_from_learned_potential": {"lattice_angstrom": [[11.229, 0.0, 0.0], [0.0, 11.229, 0.0], [0.0, 0.0, 34.687]], "sites_fractional": [["Ge", 0.0257, 0.0175, 0.3984], ["Ge", 0.2207, 0.2364, 0.403], ["Ge", 0.9792, 0.4721, 0.4051], ["Ge", 0.2657, 0.7713, 0.4024], ["Ge", 0.493, 0.9712, 0.4048], ["Ge", 0.7634, 0.266, 0.4024], ["Ge", 0.5277, 0.5131, 0.3961], ["Ge", 0.7326, 0.7349, 0.4034], ["Ge", 0.3778, 0.1252, 0.3679], ["Ge", 0.3694, 0.6212, 0.3634], ["Ge", 0.8716, 0.1222, 0.363], ["Ge", 0.8789, 0.6231, 0.3654], ["Si", 0.1186, 0.3731, 0.3617], ["Si", 0.1358, 0.8814, 0.3598], ["Si", 0.6363, 0.3747, 0.3588], ["Si", 0.6271, 0.8717, 0.3614], ["Si", 0.2581, 0.0051, 0.3234], ["Si", 0.2457, 0.4966, 0.3243], ["Si", 0.7485, 0.998, 0.324], ["Si", 0.7551, 0.5044, 0.3228], ["Ge", 0.9962, 0.2487, 0.3228], ["Ge", 0.0033, 0.7525, 0.3249], ["Ge", 0.5005, 0.2496, 0.3248], ["Ge", 0.498, 0.7481, 0.3234], ["Ge", 0.1264, 0.1236, 0.2833], ["Ge", 0.3736, 0.3764, 0.2833], ["Ge", 0.1264, 0.6236, 0.2833], ["Ge", 0.3736, 0.8764, 0.2833], ["Ge", 0.6264, 0.1236, 0.2833], ["Ge", 0.8736, 0.3764, 0.2833], ["Ge", 0.6264, 0.6236, 0.2833], ["Ge", 0.8736, 0.8764, 0.2833], ["Ge", 0.0014, 0.9986, 0.2419], ["Ge", 0.2486, 0.2514, 0.2419], ["Ge", 0.0014, 0.4986, 0.2419], ["Ge", 0.2486, 0.7514, 0.2419], ["Ge", 0.5014, 0.9986, 0.2419], ["Ge", 0.7486, 0.2514, 0.2419], ["Ge", 0.5014, 0.4986, 0.2419], ["Ge", 0.7486, 0.7514, 0.2419], ["Ge", 0.3736, 0.1236, 0.2014], ["Ge", 0.3736, 0.6236, 0.2014], ["Ge", 0.8736, 0.1236, 0.2014], ["Ge", 0.8736, 0.6236, 0.2014], ["Si", 0.1264, 0.3764, 0.2014], ["Si", 0.1264, 0.8764, 0.2014], ["Si", 0.6264, 0.3764, 0.2014], ["Si", 0.6264, 0.8764, 0.2014], ["Si", 0.2486, 0.9986, 0.1619], ["Si", 0.2486, 0.4986, 0.1619], ["Si", 0.7486, 0.9986, 0.1619], ["Si", 0.7486, 0.4986, 0.1619], ["Ge", 0.0014, 0.2514, 0.1619], ["Ge", 0.0014, 0.7514, 0.1619], ["Ge", 0.5014, 0.2514, 0.1619], ["Ge", 0.5014, 0.7514, 0.1619], ["Ge", 0.1264, 0.1236, 0.1214], ["Ge", 0.3736, 0.3764, 0.1214], ["Ge", 0.1264, 0.6236, 0.1214], ["Ge", 0.3736, 0.8764, 0.1214], ["Ge", 0.6264, 0.1236, 0.1214], ["Ge", 0.8736, 0.3764, 0.1214], ["Ge", 0.6264, 0.6236, 0.1214], ["Ge", 0.8736, 0.8764, 0.1214], ["Ge", 0.001, 0.0012, 0.0804], ["Ge", 0.247, 0.253, 0.0786], ["Ge", 0.0078, 0.4989, 0.0759], ["Ge", 0.2566, 0.7413, 0.0822], ["Ge", 0.514, 0.993, 0.0801], ["Ge", 0.7511, 0.2469, 0.0779], ["Ge", 0.5126, 0.4911, 0.0783], ["Ge", 0.755, 0.7478, 0.0759], ["Ge", 0.383, 0.1217, 0.0443], ["Ge", 0.3784, 0.6141, 0.0413], ["Ge", 0.8627, 0.106, 0.0369], ["Ge", 0.8846, 0.6215, 0.0311], ["Si", 0.137, 0.3798, 0.0326], ["Si", 0.1407, 0.8768, 0.0466], ["Si", 0.6394, 0.3727, 0.0333], ["Si", 0.6436, 0.8842, 0.0346], ["Si", 0.2863, 0.9704, 0.009], ["Si", 0.2934, 0.4856, 0.9932], ["Si", 0.7948, 0.9452, 0.9823], ["Si", 0.7899, 0.4659, 0.9902], ["Ge", 0.9866, 0.2493, 0.9999], ["Ge", 0.0277, 0.778, 0.9976], ["Ge", 0.4811, 0.2558, 0.9988], ["Ge", 0.4867, 0.7623, 0.0043], ["Ga", 0.3986, 0.0742, 0.7832], ["O", 0.4028, 0.0602, 0.836], ["O", 0.8397, 0.3999, 0.7778], ["O", 0.3768, 0.749, 0.8971], ["Ga", 0.5251, 0.5624, 0.4845], ["O", 0.211, 0.7183, 0.446], ["O", 0.721, 0.6023, 0.6003], ["O", 0.51, 0.1754, 0.6968], ["Ga", 0.731, 0.4566, 0.636], ["Zr", 0.099, 0.65, 0.4832], ["O", 0.5892, 0.894, 0.9106], ["O", 0.3757, 0.8719, 0.9902], ["O", 0.5411, 0.9262, 0.6878], ["O", 0.6094, 0.8496, 0.833], ["O", 0.717, 0.3348, 0.8844], ["Ga", 0.8395, 0.4583, 0.726], ["Ga", 0.9692, 0.0152, 0.8667], ["Ga", 0.4548, 0.4492, 0.8578], ["Ga", 0.9373, 0.7249, 0.7179], ["Ga", 0.1039, 0.2876, 0.8019], ["O", 0.1372, 0.1339, 0.7013], ["Ga", 0.413, 0.7875, 0.678], ["Ga", 0.8262, 0.2042, 0.683], ["O", 0.7889, 0.9843, 0.4948], ["O", 0.3537, 0.9792, 0.9101], ["O", 0.5246, 0.6872, 0.9587], ["Ga", 0.3418, 0.5456, 0.5507], ["O", 0.2905, 0.5695, 0.9556], ["Ga", 0.6422, 0.5075, 0.562], ["O", 0.1747, 0.343, 0.7537], ["O", 0.0511, 0.4454, 0.8172], ["Ga", 0.3296, 0.7608, 0.6019], ["O", 0.2516, 0.48, 0.596], ["O", 0.5459, 0.7005, 0.6987], ["O", 0.6567, 0.5324, 0.512], ["Zr", 0.6228, 0.0731, 0.7206], ["Ga", 0.3837, 0.3556, 0.4701], ["O", 0.629, 0.6202, 0.4146], ["Zr", 0.444, 0.9018, 0.8707], ["Ga", 0.7096, 0.0025, 0.9027], ["O", 0.2847, 0.8397, 0.7046], ["O", 0.7275, 0.6951, 0.8917], ["O", 0.1639, 0.5778, 0.5325], ["Ga", 0.0913, 0.2936, 0.7121], ["O", 0.0289, 0.9496, 0.8212], ["Ga", 0.6569, 0.9921, 0.8121], ["O", 0.7471, 0.5231, 0.9504], ["O", 0.1008, 0.9404, 0.6597], ["O", 0.4927, 0.4532, 0.805], ["O", 0.7547, 0.7896, 0.4514], ["O", 0.3754, 0.6566, 0.6433], ["O", 0.947, 0.9266, 0.9835], ["O", 0.7083, 0.376, 0.5879], ["O", 0.5056, 0.7214, 0.481], ["O", 0.1594, 0.7419, 0.6028], ["Ga", 0.8897, 0.8749, 0.4735], ["Ga", 0.6254, 0.2412, 0.8558], ["Ga", 0.096, 0.1071, 0.6491], ["O", 0.6881, 0.2075, 0.4415], ["O", 0.1208, 0.8087, 0.9563], ["O", 0.8055, 0.8073, 0.705], ["Zr", 0.8973, 0.5492, 0.8117], ["O", 0.7941, 0.0005, 0.784], ["Ga", 0.917, 0.8917, 0.7874], ["O", 0.9242, 0.5905, 0.7467], ["Ga", 0.6888, 0.2095, 0.5888], ["O", 0.0826, 0.9605, 0.9019], ["O", 0.9898, 0.54, 0.6061], ["O", 0.9112, 0.539, 0.8685], ["Ga", 0.048, 0.7998, 0.637], ["O", 0.6862, 0.1797, 0.5361], ["O", 0.3667, 0.7056, 0.5558], ["O", 0.3941, 0.3501, 0.6415], ["O", 0.4079, 0.2254, 0.7677], ["O", 0.3846, 0.4848, 0.5037], ["Ga", 0.4138, 0.6008, 0.9197], ["O", 0.0869, 0.3928, 0.9081], ["O", 0.7675, 0.0443, 0.9493], ["Ga", 0.547, 0.5365, 0.7095], ["O", 0.0173, 0.8564, 0.7436], ["Ga", 0.5329, 0.2626, 0.6541], ["O", 0.2595, 0.361, 0.8268], ["O", 0.7537, 0.193, 0.7326], ["O", 0.7216, 0.5309, 0.8268], ["O", 0.2232, 0.0436, 0.9725], ["O", 0.7642, 0.8111, 0.9673], ["O", 0.6429, 0.0791, 0.8597], ["O", 0.9327, 0.1225, 0.649], ["Ga", 0.652, 0.7567, 0.9339], ["O", 0.1798, 0.1972, 0.6167], ["O", 0.1208, 0.1253, 0.4208], ["O", 0.8425, 0.509, 0.6723], ["O", 0.3215, 0.5155, 0.8792], ["O", 0.1225, 0.67, 0.8782], ["O", 0.376, 0.8733, 0.4168], ["O", 0.5528, 0.136, 0.616], ["Zr", 0.1414, 0.4945, 0.8679], ["Ga", 0.2298, 0.3443, 0.6294], ["Ga", 0.6561, 0.4265, 0.791], ["O", 0.8968, 0.8432, 0.6175], ["Zr", 0.6187, 0.8424, 0.4925], ["O", 0.9689, 0.1728, 0.8732], ["O", 0.4564, 0.2231, 0.4852], ["O", 0.9856, 0.1945, 0.7805], ["Ga", 0.123, 0.5861, 0.5835], ["O", 0.4672, 0.2834, 0.8635], ["O", 0.2446, 0.2017, 0.9025], ["Zr", 0.1631, 0.9486, 0.7197], ["O", 0.8732, 0.3652, 0.4204], ["O", 0.4028, 0.8838, 0.6293], ["Ga", 0.7561, 0.7871, 0.8502], ["O", 0.8275, 0.9289, 0.8721], ["O", 0.5697, 0.9842, 0.5243], ["O", 0.6778, 0.2595, 0.8043], ["O", 0.2618, 0.8717, 0.847], ["O", 0.1239, 0.4022, 0.6686], ["Ga", 0.7569, 0.7606, 0.5948], ["O", 0.779, 0.063, 0.5911], ["O", 0.9702, 0.9163, 0.431], ["O", 0.8618, 0.7485, 0.8104], ["O", 0.5465, 0.5297, 0.894], ["O", 0.6653, 0.8549, 0.63], ["O", 0.4952, 0.455, 0.4427], ["Ga", 0.4373, 0.5091, 0.6294], ["O", 0.2544, 0.333, 0.4409], ["Ga", 0.1896, 0.9889, 0.8193], ["O", 0.3793, 0.3726, 0.9846], ["O", 0.0297, 0.6822, 0.675], ["O", 0.7388, 0.0442, 0.6753], ["O", 0.0308, 0.1668, 0.9553], ["O", 0.8856, 0.3603, 0.9812], ["Ga", 0.0753, 0.2341, 0.9071], ["O", 0.1865, 0.1516, 0.8253], ["Ga", 0.8303, 0.2288, 0.7796], ["O", 0.5642, 0.9795, 0.4506], ["Ga", 0.0052, 0.5198, 0.6575], ["Ga", 0.5408, 0.9775, 0.6338], ["O", 0.9829, 0.7675, 0.4976], ["O", 0.5479, 0.0132, 0.7712], ["O", 0.2579, 0.9942, 0.7686], ["Ga", 0.3374, 0.1162, 0.9366], ["O", 0.6712, 0.478, 0.7382], ["O", 0.4772, 0.173, 0.9551], ["Zr", 0.7447, 0.5041, 0.8909], ["Zr", 0.1999, 0.8038, 0.9004], ["Ga", 0.7305, 0.9996, 0.5448], ["O", 0.71, 0.284, 0.6524], ["O", 0.4076, 0.4801, 0.7268], ["Zr", 0.6025, 0.1355, 0.4866], ["Ga", 0.8343, 0.99, 0.6355], ["O", 0.9293, 0.3209, 0.7053], ["O", 0.0266, 0.5317, 0.4487], ["Zr", 0.3505, 0.3839, 0.7706], ["O", 0.7248, 0.8242, 0.5476], ["Ga", 0.3175, 0.2124, 0.8532], ["Ga", 0.0697, 0.9987, 0.9533], ["O", 0.4844, 0.4993, 0.5786], ["O", 0.5775, 0.4786, 0.6589], ["Ga", 0.6643, 0.8065, 0.6836]]}, "structure_after_r2scan": {"lattice_angstrom": [[11.229, 0.0, 0.0], [0.0, 11.229, 0.0], [0.0, 0.0, 34.687]], "sites_fractional": [["Ge", 0.0262, 0.0179, 0.4008], ["Ge", 0.2183, 0.2377, 0.4036], ["Ge", 0.9778, 0.4705, 0.4055], ["Ge", 0.2639, 0.7718, 0.4045], ["Ge", 0.4866, 0.9695, 0.404], ["Ge", 0.7626, 0.2687, 0.4033], ["Ge", 0.526, 0.512, 0.3957], ["Ge", 0.7255, 0.7309, 0.4039], ["Ge", 0.3759, 0.1268, 0.3688], ["Ge", 0.3651, 0.6204, 0.3649], ["Ge", 0.8695, 0.1202, 0.3654], ["Ge", 0.8772, 0.6231, 0.3668], ["Si", 0.117, 0.3723, 0.3622], ["Si", 0.1348, 0.8823, 0.3617], ["Si", 0.6372, 0.3757, 0.3591], ["Si", 0.6238, 0.8702, 0.3621], ["Si", 0.257, 0.004, 0.3237], ["Si", 0.2445, 0.4957, 0.3241], ["Si", 0.7478, 0.9971, 0.3242], ["Si", 0.7553, 0.5049, 0.3226], ["Ge", 0.994, 0.2465, 0.3233], ["Ge", 0.0033, 0.753, 0.3252], ["Ge", 0.5006, 0.2495, 0.3247], ["Ge", 0.4957, 0.7459, 0.3235], ["Ge", 0.1264, 0.1236, 0.2833], ["Ge", 0.3736, 0.3764, 0.2833], ["Ge", 0.1264, 0.6236, 0.2833], ["Ge", 0.3736, 0.8764, 0.2833], ["Ge", 0.6264, 0.1236, 0.2833], ["Ge", 0.8736, 0.3764, 0.2833], ["Ge", 0.6264, 0.6236, 0.2833], ["Ge", 0.8736, 0.8764, 0.2833], ["Ge", 0.0014, 0.9986, 0.2419], ["Ge", 0.2486, 0.2514, 0.2419], ["Ge", 0.0014, 0.4986, 0.2419], ["Ge", 0.2486, 0.7514, 0.2419], ["Ge", 0.5014, 0.9986, 0.2419], ["Ge", 0.7486, 0.2514, 0.2419], ["Ge", 0.5014, 0.4986, 0.2419], ["Ge", 0.7486, 0.7514, 0.2419], ["Ge", 0.3736, 0.1236, 0.2014], ["Ge", 0.3736, 0.6236, 0.2014], ["Ge", 0.8736, 0.1236, 0.2014], ["Ge", 0.8736, 0.6236, 0.2014], ["Si", 0.1264, 0.3764, 0.2014], ["Si", 0.1264, 0.8764, 0.2014], ["Si", 0.6264, 0.3764, 0.2014], ["Si", 0.6264, 0.8764, 0.2014], ["Si", 0.2486, 0.9986, 0.1619], ["Si", 0.2486, 0.4986, 0.1619], ["Si", 0.7486, 0.9986, 0.1619], ["Si", 0.7486, 0.4986, 0.1619], ["Ge", 0.0014, 0.2514, 0.1619], ["Ge", 0.0014, 0.7514, 0.1619], ["Ge", 0.5014, 0.2514, 0.1619], ["Ge", 0.5014, 0.7514, 0.1619], ["Ge", 0.1264, 0.1236, 0.1214], ["Ge", 0.3736, 0.3764, 0.1214], ["Ge", 0.1264, 0.6236, 0.1214], ["Ge", 0.3736, 0.8764, 0.1214], ["Ge", 0.6264, 0.1236, 0.1214], ["Ge", 0.8736, 0.3764, 0.1214], ["Ge", 0.6264, 0.6236, 0.1214], ["Ge", 0.8736, 0.8764, 0.1214], ["Ge", 0.9946, 0.0061, 0.0811], ["Ge", 0.2425, 0.2563, 0.0799], ["Ge", 0.001, 0.5039, 0.077], ["Ge", 0.2504, 0.7464, 0.0832], ["Ge", 0.5084, 0.9967, 0.0806], ["Ge", 0.7467, 0.25, 0.0789], ["Ge", 0.5073, 0.4945, 0.0795], ["Ge", 0.749, 0.7515, 0.0769], ["Ge", 0.3725, 0.1219, 0.045], ["Ge", 0.3689, 0.6163, 0.0434], ["Ge", 0.8532, 0.1085, 0.0375], ["Ge", 0.8724, 0.6247, 0.0322], ["Si", 0.1277, 0.3829, 0.035], ["Si", 0.1278, 0.877, 0.0475], ["Si", 0.6302, 0.3743, 0.0352], ["Si", 0.6321, 0.8834, 0.0356], ["Si", 0.2699, 0.9723, 0.0103], ["Si", 0.2807, 0.4861, 0.9977], ["Si", 0.7755, 0.9495, 0.9854], ["Si", 0.7747, 0.4702, 0.9932], ["Ge", 0.9732, 0.2595, 0.0048], ["Ge", 0.0112, 0.7779, 0.9998], ["Ge", 0.4722, 0.2582, 0.0014], ["Ge", 0.4714, 0.7656, 0.0067], ["Ga", 0.3638, 0.079, 0.7853], ["O", 0.3676, 0.0687, 0.8381], ["O", 0.8013, 0.4062, 0.7799], ["O", 0.3406, 0.7582, 0.902], ["Ga", 0.5348, 0.5616, 0.4806], ["O", 0.207, 0.7208, 0.4489], ["O", 0.6964, 0.5998, 0.6016], ["O", 0.4761, 0.1685, 0.7001], ["Ga", 0.6906, 0.4614, 0.6401], ["Zr", 0.0953, 0.6472, 0.4845], ["O", 0.5615, 0.9008, 0.9141], ["O", 0.3612, 0.8755, 0.9924], ["O", 0.5119, 0.9264, 0.6901], ["O", 0.574, 0.8548, 0.837], ["O", 0.6836, 0.3373, 0.8877], ["Ga", 0.802, 0.4649, 0.7281], ["Ga", 0.9374, 0.0172, 0.8712], ["Ga", 0.4189, 0.4559, 0.8602], ["Ga", 0.9022, 0.7289, 0.7202], ["Ga", 0.0639, 0.2898, 0.8054], ["O", 0.0964, 0.1352, 0.7064], ["Ga", 0.3784, 0.7951, 0.6811], ["Ga", 0.7892, 0.2082, 0.6865], ["O", 0.7851, 0.9783, 0.4974], ["O", 0.3384, 0.9985, 0.9127], ["O", 0.503, 0.6919, 0.9605], ["Ga", 0.3371, 0.5788, 0.544], ["O", 0.2723, 0.5649, 0.9591], ["Ga", 0.6156, 0.5049, 0.5639], ["O", 0.1358, 0.3427, 0.7578], ["O", 0.0144, 0.447, 0.8196], ["Ga", 0.3025, 0.7752, 0.6042], ["O", 0.2296, 0.4863, 0.6087], ["O", 0.5061, 0.7073, 0.7051], ["O", 0.6458, 0.5112, 0.5142], ["Zr", 0.5909, 0.0684, 0.7237], ["Ga", 0.3771, 0.3643, 0.4704], ["O", 0.6204, 0.6196, 0.4198], ["Zr", 0.4116, 0.9081, 0.8745], ["Ga", 0.6794, 0.0113, 0.9066], ["O", 0.2499, 0.8453, 0.7082], ["O", 0.695, 0.6979, 0.894], ["O", 0.1635, 0.5782, 0.537], ["Ga", 0.0525, 0.2964, 0.7158], ["O", 0.9959, 0.9524, 0.8252], ["Ga", 0.6213, 0.9964, 0.8156], ["O", 0.7258, 0.5222, 0.9532], ["O", 0.0641, 0.9432, 0.6632], ["O", 0.4551, 0.4593, 0.8074], ["O", 0.7502, 0.7934, 0.4513], ["O", 0.3478, 0.6702, 0.6448], ["O", 0.9314, 0.9272, 0.9852], ["O", 0.6618, 0.3707, 0.5935], ["O", 0.5097, 0.7191, 0.487], ["O", 0.1336, 0.7481, 0.6056], ["Ga", 0.8865, 0.8717, 0.4745], ["Ga", 0.5903, 0.2473, 0.8585], ["Ga", 0.0629, 0.1097, 0.6534], ["O", 0.6832, 0.216, 0.4431], ["O", 0.0977, 0.7828, 0.9572], ["O", 0.7678, 0.8074, 0.7078], ["Zr", 0.8597, 0.5536, 0.8147], ["O", 0.7568, 0.9961, 0.7869], ["Ga", 0.8834, 0.894, 0.7913], ["O", 0.8877, 0.5953, 0.7492], ["Ga", 0.6533, 0.2061, 0.5871], ["O", 0.0504, 0.9605, 0.9068], ["O", 0.9725, 0.5465, 0.6081], ["O", 0.8733, 0.5404, 0.8707], ["Ga", 0.0181, 0.8015, 0.6391], ["O", 0.6791, 0.1828, 0.5361], ["O", 0.3481, 0.7339, 0.5575], ["O", 0.3716, 0.3521, 0.6461], ["O", 0.3702, 0.2307, 0.7703], ["O", 0.3788, 0.5036, 0.4999], ["Ga", 0.3859, 0.6094, 0.9228], ["O", 0.0574, 0.4013, 0.9097], ["O", 0.7473, 0.0497, 0.9522], ["Ga", 0.5069, 0.5418, 0.7109], ["O", 0.981, 0.8587, 0.7471], ["Ga", 0.5026, 0.2585, 0.6579], ["O", 0.2274, 0.3689, 0.8304], ["O", 0.72, 0.1881, 0.7364], ["O", 0.6841, 0.5356, 0.8292], ["O", 0.2019, 0.0448, 0.9743], ["O", 0.7483, 0.8157, 0.9678], ["O", 0.6119, 0.0857, 0.8627], ["O", 0.9, 0.1309, 0.6519], ["Ga", 0.6292, 0.7659, 0.9367], ["O", 0.1564, 0.1998, 0.6243], ["O", 0.1185, 0.129, 0.4225], ["O", 0.812, 0.5117, 0.674], ["O", 0.2894, 0.5295, 0.8811], ["O", 0.0846, 0.6741, 0.8753], ["O", 0.3785, 0.8674, 0.4206], ["O", 0.5271, 0.1367, 0.6188], ["Zr", 0.112, 0.4987, 0.8685], ["Ga", 0.2041, 0.347, 0.6368], ["Ga", 0.6172, 0.4346, 0.7927], ["O", 0.8651, 0.8459, 0.6214], ["Zr", 0.6127, 0.8522, 0.491], ["O", 0.9372, 0.1741, 0.879], ["O", 0.4482, 0.2347, 0.4896], ["O", 0.9427, 0.1959, 0.7874], ["Ga", 0.1126, 0.5863, 0.5876], ["O", 0.4332, 0.2908, 0.8669], ["O", 0.2153, 0.2102, 0.9058], ["Zr", 0.126, 0.9514, 0.7233], ["O", 0.8713, 0.3668, 0.4227], ["O", 0.368, 0.8988, 0.6328], ["Ga", 0.7217, 0.7932, 0.8534], ["O", 0.7945, 0.9337, 0.8755], ["O", 0.562, 0.9916, 0.524], ["O", 0.6391, 0.268, 0.8069], ["O", 0.229, 0.8822, 0.8514], ["O", 0.0882, 0.4039, 0.6739], ["Ga", 0.7267, 0.7605, 0.5968], ["O", 0.7464, 0.0627, 0.594], ["O", 0.9824, 0.9221, 0.4372], ["O", 0.8283, 0.7513, 0.8144], ["O", 0.5136, 0.5327, 0.8966], ["O", 0.6282, 0.8474, 0.632], ["O", 0.4974, 0.4467, 0.4421], ["Ga", 0.3971, 0.5155, 0.6289], ["O", 0.2482, 0.3347, 0.4422], ["Ga", 0.1559, 0.9962, 0.8228], ["O", 0.3686, 0.3748, 0.99], ["O", 0.9974, 0.6862, 0.6779], ["O", 0.7073, 0.0476, 0.677], ["O", 0.0121, 0.1788, 0.9591], ["O", 0.8739, 0.3682, 0.9845], ["Ga", 0.0464, 0.243, 0.91], ["O", 0.1491, 0.1593, 0.8295], ["Ga", 0.7907, 0.2374, 0.7824], ["O", 0.5582, 0.9878, 0.4502], ["Ga", 0.9742, 0.5242, 0.6594], ["Ga", 0.5134, 0.9775, 0.6361], ["O", 0.9733, 0.7579, 0.4989], ["O", 0.513, 0.0168, 0.7746], ["O", 0.2212, 0.9994, 0.7719], ["Ga", 0.3144, 0.1315, 0.9399], ["O", 0.6329, 0.4841, 0.7398], ["O", 0.4585, 0.1817, 0.9566], ["Zr", 0.7096, 0.5072, 0.8945], ["Zr", 0.1605, 0.8008, 0.9021], ["Ga", 0.7195, 0.0006, 0.5456], ["O", 0.6686, 0.3007, 0.6629], ["O", 0.3699, 0.4827, 0.7294], ["Zr", 0.5913, 0.1442, 0.4859], ["Ga", 0.8069, 0.995, 0.6383], ["O", 0.891, 0.3228, 0.7102], ["O", 0.0266, 0.5311, 0.4496], ["Zr", 0.312, 0.3884, 0.7734], ["O", 0.707, 0.8266, 0.5499], ["Ga", 0.2851, 0.2179, 0.8559], ["Ga", 0.0434, 0.0154, 0.9566], ["O", 0.4536, 0.5149, 0.5783], ["O", 0.5411, 0.5065, 0.6595], ["Ga", 0.628, 0.8007, 0.6854]]}, "definitions": "The barrier for holes is the channel's valence edge less the insulator's, and that for electrons is the insulator's conduction edge less the channel's. By our own rule, the glass's valence edge passes over one filled level for every 20 anions, which in oxides usually puts it 0.2 to 0.7 eV under the highest, and with nitrogen can put it further. Its conduction edge passes over up to as many empty levels that are spread over fewer than ten atoms.", "run_times": ["r²SCAN and HSE06 on the channel's crystal in our DFT code (8 atoms): 227 s on 16 vCPUs (AMD EPYC).", "melt, quench and vibrations of the glass with PET-MAD, 6 runs (117 atoms): 2,547 to 2,969 s each on 4 vCPUs (AMD EPYC).", "r²SCAN relaxation of the glass in our DFT code, 6 runs (117 atoms): 190 to 483 s each on 16 vCPUs (AMD EPYC, Intel Xeon).", "levels of the glass in our DFT code, once with HSE06 and twice with dielectric-dependent PBE0, 6 runs (117 atoms): 322 to 690 s each on 16 vCPUs (AMD EPYC, Intel Xeon).", "melt and quench of the insulator on the channel with PET-MAD, 10 runs (247 atoms): 619 to 1,587 s each on 16 vCPUs (AMD EPYC, Intel Xeon).", "r²SCAN relaxation of the stack in our DFT code, 10 runs (247 atoms): 268 to 1,060 s each on 16 vCPUs (Intel Xeon)."]}